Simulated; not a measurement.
{"formula": "C10H8Br4CdN2", "space_group": "P2_1/c", "property": "point defect", "of": {"defect": "H vacancy", "site": ["H", "4e", 0.2356, 0.1958, 0.1011]}, "method": {"name": "r²SCAN+rVV10 supercell at one k-point, searched from several starting structures in PBEsol, corrected for its size, and set against HSE06's band edges", "program": "VASP 6.6.1, with our DFT code for the band edges and the permittivity, and pydefect 0.10.1 for the correction"}, "notes": ["Only the nearest neighbours are listed, so longer bonds may be left out.", "The remaining notes are on the crystal's structure and ground state.", "The gap in r²SCAN+rVV10 is typically 20 to 30% too narrow, by our tests."], "caution": "Some of these results are doubtful; see the notes after them.", "values": {"stable_charges": null, "transition_levels": null, "formation_energy_with_fermi_level_at_valence_band_top_eV": null, "formation_energy_with_fermi_level_in_mid_gap_eV": null}, "structure": {"cell": {"a": 3.908, "b": 14.681, "c": 11.835, "beta": 89.52}, "sites": [["N", "4e", 0.0057, 0.1578, 0.9517], ["H", "4e", -0.0077, 0.0868, 0.3708], ["H", "4e", 0.243, 0.7045, 0.2589], ["H", "4e", 0.2232, 0.632, 0.7011], ["H", "4e", 0.2356, 0.1958, 0.1011], ["Cd", "2a", 0, 0, 0], ["C", "4e", -0.0036, 0.1583, 0.3933], ["C", "4e", 0.1326, 0.7241, 0.1789], ["C", "4e", 0.1231, 0.685, 0.6471], ["C", "4e", 0.1308, 0.2205, 0.0223], ["C", "4e", 0.1296, 0.1876, 0.4953], ["Br", "4e", 0.3066, 0.1034, 0.6008], ["Br", "4e", 0.501, 0.5329, 0.3378]], "relaxed_in": "r²SCAN+rVV10", "starting_structure": "a measured one from the Crystallography Open Database"}, "ground_state": {"method": "r²SCAN+rVV10", "program": "our DFT code", "energy_above_hull_meV_per_atom": 299, "magnetic_order": "none"}, "notes_on_the_results": {"notes": ["Charges from +3 to −1 were calculated, in a supercell of 150 atoms whose images lie 11.7 Å apart. There, at one mean-value k-point, away from Γ, VASP relaxed eleven defect structures with PBEsol, and then, with r²SCAN+rVV10, the best at each charge that the defect held. A relaxation stops, often at its first step in the second functional, once it is predicted to gain under 4 meV more in the first or 8 meV in the second, and that gain is counted. One that runs out of steps may have up to 50 meV left. The size correction (after Kumagai and Oba) uses a static permittivity taken as 3.8 to 4.7 by axis. In our DFT code's perturbation theory with r²SCAN a polar vibration is too near zero in frequency to fix the permittivity, and that vibration is taken as real and very soft. Of three sites it is on the one that is lowest at a charge of +1, by 0.07 and 2.32 eV in PBEsol. Its other charges were started only there, and on another site its levels may differ. Of the four sites that H has, only three were calculated.", "The band edges are HSE06's, by our DFT code, 4.3 eV apart. Aligned by the mean electrostatic potential, HSE06's valence-band top lies 0.42 eV below r²SCAN+rVV10's, and its conduction-band bottom 0.46 eV above r²SCAN+rVV10's, whose gap is 3.40 eV with the supercell's settings. Unless it is said below, a deep level stays put while those edges move, so its depth changes by that edge's shift.", "The defect's levels aren't settled, since at a charge of 0 and −1 a run didn't finish or didn't settle.", "The study goes on without counting those runs of the defect, so none of the numbers below is settled. As the Fermi level rises through the gap, the defect's charge goes from +1 to 0, then −1. (+1/0) lies 1.85 eV above the valence-band top and 2.42 eV below the conduction-band bottom. (0/−1) lies 3.07 eV above the valence-band top and 1.21 eV below the conduction-band bottom. A missing state could only deepen the donor level.", "At a charge of +1, one Br atom nearby moves 1.5 Å towards the site, and then has 1 C at 1.91 Å. At a charge of 0, with one unpaired electron and 71% of the atoms' spin on one C, its nearest C (at first 1.08 Å away) moves about 0.05 Å outwards. At a charge of −1, its nearest C (at first 1.08 Å away) moves about 0.1 Å inwards.", "Formation energy, not settled: 2.18 eV with the Fermi level in mid-gap (0.33 eV at the valence-band top and 0.98 eV at the conduction-band bottom), with a chemical potential, counted from the element at 0 K, of −0.37 eV for H, in equilibrium with Br₂ gas at 1000 K and 1 bar, N₂ gas at 1000 K and 1 bar and solid NH₄Br from the Materials Project. By these energies the crystal can't form from Br₂, H₂ and N₂ at 1000 K and 1 bar (−1.08 eV for Br, −0.71 eV for H and −1.03 eV for N), so, of the growths that its competing phases allow, the one that needs the least of those gases is taken, whether or not it is the best. These energies put the crystal 299 meV per atom above its competing phases of other formulas, so it is taken as level with them, which narrows the chemical potentials' range or fixes them.", "At a charge of +1 the defect can capture an electron from the conduction-band bottom, which frees 2.42 eV. Its luminescence isn't settled, since its levels aren't, so these numbers are only for information. The atoms then move, by 15.9 amu^½ Å in mass-weighted distance, and give 1.73 eV to phonons, so the emission peaks at 0.69 eV. Of that relaxation, 0.09 eV is the correction for the cell's size, mostly for the ions' polarisation beyond it. The motion and its forces are only those within the cell. By the forces that set off that motion, the phonons' mean energy is 22 meV, and so the Huang–Rhys factor is 78. That makes the band 0.46 eV wide at half its height in the cold, and 0.72 eV at 300 K. The two states' parabolas cross 0.07 eV up, which is the classical barrier to capture without light. Any error in HSE06's gap passes into these energies.", "At a charge of 0 and −1 at least one starting structure didn't settle, or rearranged the whole cell, and is left out."], "on_the_method": {"known_error": "This sort of defect wasn't checked systematically, but donors' levels deeper than 0.1 eV were 0.4 eV from measured ones on average, and anion vacancies' 0.6 eV; formation energies were 0.5 eV off for Schottky and Frenkel pairs, nearly all in halides, and a like calculation of neutral oxygen vacancies was 0.8 eV off."}}, "run_times": {"this_property": ["Our DFT code, r²SCAN single point (50 atoms, 12 k-points): 23 s on 4 vCPUs (AMD EPYC).", "Our DFT code, r²SCAN single point (50 atoms, 56 k-points): 16 s on 16 vCPUs (AMD EPYC).", "Our DFT code, r²SCAN single point with band energies, 3 runs (50 atoms, 12 k-points): from 9 s (bands at 10 k-points) to 25 s (bands at 58 k-points) on 16 vCPUs (AMD EPYC), summing to 51 s.", "Our DFT code, HSE06 single point with band energies (50 atoms, 10 k-points, bands at 3 k-points): 2.3 min on 32 vCPUs (AMD EPYC).", "Our DFT code, r²SCAN single point with band energies (50 atoms, 32 k-points, bands at 4 k-points): 12 s on 16 vCPUs (AMD EPYC).", "Our DFT code, r²SCAN DFPT Γ-point phonons, permittivity and Born charges with their ground state (50 atoms, 12 k-points, further k-points of its own for the field's response): 3.3 min on 16 vCPUs (AMD EPYC).", "pydefect, finite-size charge corrections, 10 runs: 2 to 4 s each on 4 vCPUs, summing to 31 s.", "Its runs, timed or not, include those on the perfect crystal, and any on an element, but not those behind its hull of competing phases."]}}